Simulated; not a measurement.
{"formula": "Ca3LaSe4", "space_group": "I4/mmm", "property": "optical response and colour of a metal", "method": {"name": "r²SCAN+rVV10", "program": "dft", "known_error": "In our tests on 21 metals, its reflectance near 633 nm missed the measured one by 4 percentage points in the median, but by 19 to 28 in copper, TiN and AuAl₂, and in an earlier test by 38 in VN."}, "notes": ["The spectrum is that of independent particles, without local fields or spin–orbit coupling. The free electrons' damping isn't calculated, but taken as 0.1 eV. The transitions between bands are smeared by 0.1 eV, and their lifetimes, which would smooth peaks and dips, are left out.", "A reflectance is a flat surface's at normal incidence, and the colour is that of its mirror reflection in daylight. They and ε are means over polarisations. The film is free-standing and has that mean ε, and the sunlight is AM1.5G. The sphere is far smaller than the wavelength, and a value for a range is a mean over photon energy.", "r²SCAN+rVV10 misplaces the f levels of La, so the transitions from or to them are unreliable.", "The lowest plasmon is taken as the first energy at which ε₁ rises through zero with an ε₂ under 2, or under 5 if that zero is sharp. The strongest peak of energy loss can lie far higher."], "structure": {"cell": {"a": 5.956, "c": 11.907}, "sites": [["Ca", "2a", 0, 0, 0], ["Ca", "4d", 0, 0.5, 0.25], ["La", "2b", 0, 0, 0.5], ["Se", "4c", 0, 0.5, 0], ["Se", "4e", 0, 0, 0.2458]], "relaxed_in": "r²SCAN+rVV10", "starting_structure": "a calculated one from the Alexandria database"}, "values": {"unscreened_plasma_energy_of_free_electrons_eV": 3.25, "least_unscreened_plasma_energy_over_polarisations_eV": 3.0, "polarisation_of_plasmon_and_onset": "across c", "lowest_plasmon_eV": 1.34, "interband_onset_eV": 1.54, "width_of_clear_window_above_plasmon_eV": 0.2, "reflectance_percent": {"450 nm": 15, "550 nm": 9, "633 nm": 8, "650 nm": 8}, "permittivity_at_633_nm": {"ε1": 2.7, "ε2": 0.97}, "interband_ε2": {"0.5 eV": 0.13, "0.75 eV": 0.26, "1 eV": 1.1, "1.25 eV": 0.31, "1.5 eV": 0.56, "2 eV": 0.78, "3 eV": 0.23, "5 eV": 7.4}, "colour_CIELAB": {"L*": 37, "a*": 1, "b*": -13, "C*": 13}, "sunlight_absorbed_by_an_opaque_piece_percent": 71, "daylight_through_a_10_nm_film_percent": 91, "width_of_hyperbolic_range_eV": 0.0, "absorption_of_a_small_sphere_in_water_um2_per_um3": {"400 to 700 nm": 2.7, "700 to 1350 nm": 22}, "mean_interband_ε2_from_800_to_2500_nm": 0.52}, "ground_state": {"method": "r²SCAN+rVV10", "program": "dft", "energy_above_hull_meV_per_atom": 46, "magnetic_order": "none"}, "notes_on_the_results": {"notes": ["The free electrons' plasma energy is 3.25 eV (3.4 across c and 3.0 along c). The plasmon is given for light polarised across c, where the crystal conducts best. With the transitions between bands, the lowest plasmon lies at 1.34 eV, where that polarisation's ε₁ rises through zero and ε₂, with the free electrons' part, is 0.58. By axis, the lowest plasmons are: 1.34 eV across c and 1.35 eV along c.", "Up to 8 eV, the mean ε₂ of the transitions between bands has local peaks of 1.4 at 1.0 eV, 1.3 at 1.7 eV and 8.2 at 5.2 eV. For light polarised across c, the ε₂ of the transitions between bands first reaches 1 at 1.54 eV. It stays under 1 from the plasmon up to 1.54 eV, which is a clear window of 0.20 eV.", "At 633 nm, depending on the polarisation, it reflects 7% across c and 10% along c, a contrast of 3 points.", "Between 0.5 and 5 eV, a small sphere of it in water absorbs with its most prominent peak at 1.10 eV, where its cross-section for each volume is 98 μm² per μm³ and ε is −3.5 + 0.96i. The sphere's plasmon needs ε₁ near −3.5 and a small ε₂.", "From 7.61 eV to 7.76 eV, ε₁ is negative for one polarisation and positive for another, and that is the widest of several such stretches. But to count as hyperbolic it has to be larger in size than ε₂ in both, and no such range is 0.05 eV wide. Within that stretch it comes nearest at 7.68 eV, where ε is −0.46 + 7.0i across c and 0.24 + 6.4i along c."]}, "run_times": {"this_property": ["r²SCAN+rVV10 single point with independent-particle optics (8 atoms, 288 k-points, 144-point k-mesh for the optics, 141 bands, k·p interpolation between the k-points): 83 s on 4 vCPUs (Intel Xeon)."]}}